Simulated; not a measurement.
{"formula": "Sr3Pt3Ga", "space_group": "C2/m", "property": "relaxed structure and formation energy", "method": {"name": "r²SCAN", "program": "our DFT code", "known_error": "On alloys and other crystals with few anions or none in our tests, it missed measured formation enthalpies by 0.05 eV per atom and volumes by 1.5% on average. Its competing phases and elements may have used any of our builds. Put on one zero, their energies agreed within 0.13 meV per atom in nine of ten, but about one magnetic run in fifty ended in another state."}, "notes": ["A learned potential took the relaxation's first steps, and DFT finished it. No distortion of lower symmetry was looked for, except any that an order of spins or orbitals brings, so the crystal may be unstable against one.", "The values with spin–orbit coupling rest on a further run, with no atom moved. All the others leave it out. In our tests on six compounds, our DFT code and VASP differed by 0.01 eV per atom on average in the coupling's effect on the formation energy.", "The hull is built from a list of measured and predicted phases of these elements, in the same method. Most of those were relaxed by a learned potential and then loosely by DFT, which in a few left the potential's cell as it was.", "In our tests the cohesive energies of 22 transition metals missed by 0.4 eV per atom on average, and a compound carries its elements' errors in proportion.", "The states at the Fermi level are averaged over about 0.1 eV.", "A label such as Sr1 counts that element's sites, in the structure's order.", "The formation energy is relative to fcc Sr (ferromagnetic in r²SCAN, unlike the real metal; the moments lower that metal by about 8 meV per Sr atom), fcc Pt and α-Ga.", "Our list of phases has no other structure of this formula, so none was compared."], "values": {"formation_energy_eV_per_atom": -0.899, "energy_above_hull_meV_per_atom": 34, "cohesive_energy_eV_per_atom": 4.51, "band_gap_eV": 0.0, "states_at_fermi_level_per_eV_per_atom": 0.37, "unenhanced_sommerfeld_coefficient_mJ_per_K2_per_mol_of_atoms": 0.86, "density_g_per_cm3": 8.77, "volume_Å3_per_atom": 24.84, "magnetic_order": "none", "formation_energy_with_spin_orbit_eV_per_atom": -0.856, "band_gap_with_spin_orbit_eV": 0.0, "states_at_fermi_level_with_spin_orbit_per_eV_per_atom": 0.37, "dimensions_of_bonding": 3, "is_polar": false, "nearest_neighbours_Å": {"Pt–Ga": 2.54, "Pt–Pt": 2.74, "Sr–Pt": 3.11}, "neighbours": {"Sr1": "7 Pt at 3.15 to 3.52 Å, 4 Ga (2 at 3.19, 1 at 3.31 and 1 at 3.35 Å) and 3 Sr (2 at 3.79 and 1 at 3.84 Å)", "Sr2": "7 Pt at 3.21 to 3.37 Å and 6 Sr at 3.76 to 3.97 Å", "Sr3": "6 Pt at 3.11 to 3.42 Å, 2 Ga at 3.54 Å and 6 Sr at 3.76 to 3.99 Å", "Pt1": "3 Ga (2 at 2.55 and 1 at 2.63 Å), 1 Pt at 2.90 Å and 6 Sr at 3.19 to 3.52 Å", "Pt2": "2 Pt at 2.74 Å (114° apart) and 7 Sr at 3.14 to 3.25 Å", "Pt3": "1 Ga at 2.54 Å, 1 Pt at 2.74 Å (Ga–Pt–Pt 124°) and 7 Sr at 3.11 to 3.42 Å", "Ga": "4 Pt (1 at 2.54, 2 at 2.55 and 1 at 2.63 Å), 6 Sr at 3.19 to 3.54 Å and 2 Ga at 3.47 Å"}, "lowest_mixture_of_other_formulas": [{"formula": "Sr2Pt2Ga", "space_group": "C2/c", "share_of_atoms": 0.714, "formation_energy_eV_per_atom": -0.946, "structure_is_by_analogy": true}, {"formula": "SrPt", "space_group": "P6_3/mmc", "share_of_atoms": 0.286, "formation_energy_eV_per_atom": -0.902, "structure_is_by_analogy": true}], "energy_above_that_mixture_meV_per_atom": 34}, "structure": {"cell": {"a": 11.182, "b": 4.419, "c": 15.127, "beta": 111.49}, "sites": [["Sr", "4i", 0.0234, 0, 0.3804], ["Sr", "4i", 0.1017, 0, 0.9239], ["Sr", "4i", 0.2501, 0, 0.229], ["Pt", "4i", 0.3608, 0, 0.459], ["Pt", "4i", 0.3903, 0, 0.9201], ["Pt", "4i", 0.4365, 0, 0.7546], ["Ga", "4i", 0.2598, 0, 0.5909]], "relaxed_in": "r²SCAN", "before_relaxation": {"source": "a calculated one from the Alexandria database", "space_group": "C2/m", "cell": {"a": 11.25, "b": 4.462, "c": 15.189, "beta": 111.2}, "sites": [["Sr", "4i", 0.0234, 0, 0.3807], ["Sr", "4i", 0.1023, 0, 0.9238], ["Sr", "4i", 0.2488, 0, 0.2287], ["Pt", "4i", 0.3628, 0, 0.4585], ["Pt", "4i", 0.3903, 0, 0.9202], ["Pt", "4i", 0.4387, 0, 0.7544], ["Ga", "4i", 0.2605, 0, 0.5906]]}}, "notes_on_the_results": {"notes": ["The relaxed crystal is itself among the listed phases, one from Alexandria.", "No lower state came from starting with parallel spins."]}, "run_times": {"relaxation_and_ground_state": ["The learned potential PET-MAD, first guess at the structure, which DFT may not use (14 atoms): 15 s on 4 vCPUs (AMD EPYC).", "Our DFT code, r²SCAN single point (14 atoms, 36 k-points, spin-polarised): 23 s on 4 vCPUs (AMD EPYC).", "Our DFT code, r²SCAN single point, 4 runs (14 atoms): from 8 s (120 k-points, light settings) to 19 s (288 k-points) on 16 vCPUs (AMD EPYC), summing to 55 s.", "Our DFT code, r²SCAN relaxation (14 atoms, 144 k-points, 5 steps): 23 s on 16 vCPUs (Intel Xeon).", "Our DFT code, r²SCAN single point with band energies (14 atoms, 144 k-points, bands at 232 k-points): 35 s on 16 vCPUs (AMD EPYC).", "Our DFT code, r²SCAN single point with density of states (14 atoms, 64 k-points, 512-point k-mesh for the density of states): 24 s on 16 vCPUs (Intel Xeon).", "Our DFT code, r²SCAN+SOC single point with density of states (14 atoms, 64 k-points, 512-point k-mesh for the density of states): 63 s on 16 vCPUs (AMD EPYC).", "Together these used 56 vCPU-minutes."]}}